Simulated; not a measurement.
{"formula": "Y3Ru3Ga8", "space_group": "Immm", "property": "plasma frequency and Fermi velocity", "method": {"name": "r²SCAN", "program": "The DFT code and BoltzTraP2 26.3.1", "known_error": "In our tests on 28 metals, its plasma frequencies missed the measured ones by 13% in the median and were mostly too high, most of all in the magnets Fe and FeSn, at 1.7 and 2.6 times the measured."}, "notes": ["BoltzTraP2 interpolated the bands from 356 irreducible k-points. The sums over the Fermi surface are at 300 K, without spin–orbit coupling. The plasma frequency is Drude's, unscreened. All electrons are taken to have one mean free path λ, which isn't calculated. Correlations that make electrons heavier are left out."], "values": {"plasma_frequency_eV": 2.9, "rms_fermi_velocity_1e5_m_per_s": 3.73, "resistivity_times_mean_free_path_1e-16_ohm_m2": 23.4, "lowest_plasma_frequency_eV": 2.08, "highest_plasma_frequency_eV": 3.26, "resistivity_times_mean_free_path_along_best_axis_1e-16_ohm_m2": 18.8, "resistivity_times_mean_free_path_along_worst_axis_1e-16_ohm_m2": 44.3}, "structure": {"cell": {"a": 4.164, "b": 9.686, "c": 12.492}, "sites": [["Y", "2a", 0, 0, 0], ["Y", "4i", 0, 0, 0.3332], ["Ru", "2d", 0.5, 0, 0.5], ["Ru", "4h", 0, 0.2292, 0.5], ["Ga", "8l", 0, 0.2856, 0.1194], ["Ga", "8l", 0, 0.3661, 0.3303]], "relaxed_in": "r²SCAN", "starting_structure": "a calculated one from the Alexandria database"}, "ground_state": {"method": "r²SCAN", "program": "dft", "energy_above_hull_meV_per_atom": 47, "magnetic_order": "none"}, "notes_on_the_results": {"notes": ["The plasma frequency is 3.26 eV along b, 3.19 along a and 2.08 along c, with a root mean square of 2.90. On their own k-mesh, these sums have 0.41 states per eV and atom at the Fermi level.", "The resistivity times λ is 18.8 × 10⁻¹⁶ Ω m² along b, 19.1 along a and 44.3 along c, with a harmonic mean of 23.4."]}, "run_times": {"this_property": ["r²SCAN single point with band energies, 5 runs (14 atoms, 192 k-points): from 8 s (bands at 54 k-points) to 31 s (bands at 320 k-points) on 16 vCPUs, summing to 95 s.", "BoltzTraP2, band interpolation and Boltzmann transport, 3 runs (14 atoms, 8 bands): from 2 s (154 irreducible k-points) to 3 s (356 irreducible k-points) on 4 vCPUs (AMD EPYC), summing to 8 s.", "Together these used 26 vCPU-minutes."]}}